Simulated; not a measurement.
{"material": "amorphous Er₀.₈Ti₀.₂O₀.₉₇N₀.₄₂ on Ge", "family": "amorphous insulators on silicon, germanium and other cubic channels", "design": {"channel": "Ge", "host": "Er", "guest": "Ti", "share": 0.2, "nitrogen": 0.3}, "what": "one periodic stack of amorphous Er₀.₈Ti₀.₂O₀.₉₇N₀.₄₂ and Ge(001), with two interfaces", "formula": "Er43Ti11Ge88N27O62", "method": "A stack is periodic, with two abrupt interfaces on Ge(001), and has no native oxide, interlayer, hydrogen or fixed charge. The insulator has just enough extra anions to take the electrons of the faces' cut bonds. The insulator was melted and quenched between the faces by the learned potential PET-MAD, with every mass set to 25 u, under restraints that keep the channel whole, its back bonds free of anions, the anions apart and the film unpolarised. Then r²SCAN relaxed it for up to about eight steps at one k-point, with the channel's inner planes held, and lined up the two sides by the potentials at their atoms. The insulator's edges are medians over 6 cells of the glass alone, which PET-MAD quenched and r²SCAN relaxed. They are from PBE0 with 1/ε∞ of exact exchange, in one snapshot of PET-MAD's zero-point and 300 K vibrations. The channel's edges are HSE06's at r²SCAN's lattice, with the valence edge raised as spin–orbit coupling raises r²SCAN's. The code is our DFT code, but for the channel's lattice and spin–orbit shift and the glass's ε∞, which are VASP's.", "check_against_measurements": {"summary": "This method failed its check, against internal photoemission from one group on 12 channels and photoemission from seven groups on silicon. Between channels, a change in the insulator's conduction edge over the channel's valence edge was 0.68 eV off (root mean square), where 0.5 was allowed and predicting no change gives 0.70. A change of insulator was 0.69 eV off for electrons, against 0.64, and 0.87 for holes, against 0.92. Without silica, both were about twice as far off as predicting no change. Against internal photoemission, the conduction edges of insulators other than silica lay 0.5 eV too low on silicon, on average, and 0.5 eV too high on germanium. Barriers for holes were 0.7 eV too high on average, and Al₂O₃'s and HfO₂'s on silicon 0.9 to 2.3 eV too high. Nine of the alloy channels weren't compared, SiGe among them. The channel's gap, which the barrier for electrons subtracts, is unchecked, as are the density, the permittivity and the bonds.", "properties": {}}, "known_limit": "Where our DFT code holds a lanthanide's 4f shell in the core, it uses pslibrary's PAW files with an added f projector. That projector was set by agreement with VASP, so a repeat in VASP isn't wholly independent.", "caveats": ["The potential feels no long-range field, and it sets where the ions near the interface end up, and so the interface's dipole. Melting eight pairs again in r²SCAN moved their mean barriers by up to 0.7 eV, and the standard errors leave that out.", "A stack has a gap if r²SCAN gives it over 0.3 eV at its one k-point. The others are averaged in, and the mean is unsound if they are the majority.", "The learned potential treated Er as Y. DFT has Er with its 4f shell in the core, so the edges leave out any 4f levels.", "By our own rule, a cell is partly crystallised if its cations' strongest Bragg peak is over half a perfect crystal's. Glassy ones have 0.15 to 0.4 of it, and some lie between.", "The hybrid's gaps of these glasses can miss those of real films by about 2 eV either way. Silica's is 9.9 eV against a measured 8.9 (Afanas'ev and Stesmans, 2000)."], "this_stack": {"electron_barrier_ev": 1.78, "hole_barrier_ev": 1.794, "r2scan_gap_at_one_k_point_ev": 0.479}, "mean_of_all_stacks": {"electron_barrier_ev": null, "hole_barrier_ev": null, "percent_with_a_gap": 40.0}, "partly_crystallised": false, "strongest_bragg_peak_of_the_cations": 0.216, "mean_atom_of_the_channel_faces": {"bonds_to_insulator_anions": 1.938, "bonds_to_insulator_cations": 0.125, "bonds_along_the_face": 0.0, "share_with_under_four_bonds": 0.062}, "largest_force_left_ev_angstrom": 0.035, "quench_ps": 13.8, "structure_from_learned_potential": {"lattice_angstrom": [[11.361, 0.0, 0.0], [0.0, 11.361, 0.0], [0.0, 0.0, 32.479]], "sites_fractional": [["Ge", 0.0026, 0.9836, 0.4344], ["Ge", 0.2835, 0.2772, 0.4488], ["Ge", 0.9933, 0.4943, 0.4462], ["Ge", 0.2814, 0.7659, 0.447], ["Ge", 0.4708, 0.9965, 0.4316], ["Ge", 0.7903, 0.2614, 0.4432], ["Ge", 0.5025, 0.4732, 0.4394], ["Ge", 0.7648, 0.7842, 0.4277], ["Ge", 0.1295, 0.3796, 0.4008], ["Ge", 0.3641, 0.1425, 0.3933], ["Ge", 0.1411, 0.862, 0.3951], ["Ge", 0.3867, 0.6242, 0.3978], ["Ge", 0.64, 0.3634, 0.3963], ["Ge", 0.888, 0.1284, 0.3937], ["Ge", 0.6179, 0.8897, 0.3883], ["Ge", 0.8786, 0.6184, 0.3953], ["Ge", 0.0098, 0.2573, 0.3516], ["Ge", 0.2492, 0.0021, 0.3508], ["Ge", 0.002, 0.7483, 0.3512], ["Ge", 0.2527, 0.5025, 0.3537], ["Ge", 0.5039, 0.2521, 0.3508], ["Ge", 0.7555, 0.0091, 0.3493], ["Ge", 0.4992, 0.7491, 0.3498], ["Ge", 0.7492, 0.5001, 0.3509], ["Ge", 0.125, 0.125, 0.3061], ["Ge", 0.375, 0.375, 0.3061], ["Ge", 0.125, 0.625, 0.3061], ["Ge", 0.375, 0.875, 0.3061], ["Ge", 0.625, 0.125, 0.3061], ["Ge", 0.875, 0.375, 0.3061], ["Ge", 0.625, 0.625, 0.3061], ["Ge", 0.875, 0.875, 0.3061], ["Ge", 0.0, 0.0, 0.2623], ["Ge", 0.25, 0.25, 0.2623], ["Ge", 0.0, 0.5, 0.2623], ["Ge", 0.25, 0.75, 0.2623], ["Ge", 0.5, 0.0, 0.2623], ["Ge", 0.75, 0.25, 0.2623], ["Ge", 0.5, 0.5, 0.2623], ["Ge", 0.75, 0.75, 0.2623], ["Ge", 0.125, 0.375, 0.2186], ["Ge", 0.375, 0.125, 0.2186], ["Ge", 0.125, 0.875, 0.2186], ["Ge", 0.375, 0.625, 0.2186], ["Ge", 0.625, 0.375, 0.2186], ["Ge", 0.875, 0.125, 0.2186], ["Ge", 0.625, 0.875, 0.2186], ["Ge", 0.875, 0.625, 0.2186], ["Ge", 0.0, 0.25, 0.1749], ["Ge", 0.25, 0.0, 0.1749], ["Ge", 0.0, 0.75, 0.1749], ["Ge", 0.25, 0.5, 0.1749], ["Ge", 0.5, 0.25, 0.1749], ["Ge", 0.75, 0.0, 0.1749], ["Ge", 0.5, 0.75, 0.1749], ["Ge", 0.75, 0.5, 0.1749], ["Ge", 0.125, 0.125, 0.1312], ["Ge", 0.375, 0.375, 0.1312], ["Ge", 0.125, 0.625, 0.1312], ["Ge", 0.375, 0.875, 0.1312], ["Ge", 0.625, 0.125, 0.1312], ["Ge", 0.875, 0.375, 0.1312], ["Ge", 0.625, 0.625, 0.1312], ["Ge", 0.875, 0.875, 0.1312], ["Ge", 0.0028, 0.002, 0.0829], ["Ge", 0.2505, 0.2481, 0.0861], ["Ge", 0.9964, 0.5054, 0.0899], ["Ge", 0.2529, 0.7539, 0.0857], ["Ge", 0.4988, 0.9998, 0.0839], ["Ge", 0.7545, 0.2419, 0.0859], ["Ge", 0.4973, 0.5039, 0.0863], ["Ge", 0.7458, 0.7562, 0.086], ["Ge", 0.1152, 0.3776, 0.0476], ["Ge", 0.3745, 0.1282, 0.0381], ["Ge", 0.1391, 0.8826, 0.0383], ["Ge", 0.3896, 0.6447, 0.0405], ["Ge", 0.6221, 0.369, 0.0468], ["Ge", 0.8776, 0.1231, 0.0352], ["Ge", 0.6248, 0.8743, 0.0375], ["Ge", 0.8787, 0.6332, 0.046], ["Ge", 0.9734, 0.2935, 0.9977], ["Ge", 0.282, 0.9831, 0.9866], ["Ge", 0.0207, 0.7364, 0.0001], ["Ge", 0.2339, 0.5232, 0.0111], ["Ge", 0.5265, 0.2356, 0.9956], ["Ge", 0.7313, 0.0109, 0.9892], ["Ge", 0.4911, 0.7828, 0.9833], ["Ge", 0.76, 0.49, 0.0092], ["Er", 0.6721, 0.7402, 0.6085], ["Er", 0.2549, 0.6521, 0.8244], ["O", 0.8623, 0.5959, 0.9054], ["O", 0.2289, 0.1465, 0.597], ["Er", 0.1117, 0.0968, 0.7613], ["Er", 0.3627, 0.5523, 0.5144], ["O", 0.3805, 0.6471, 0.5739], ["O", 0.5707, 0.7327, 0.6622], ["O", 0.1358, 0.46, 0.699], ["Er", 0.2981, 0.3458, 0.6837], ["N", 0.2213, 0.7701, 0.8856], ["Ti", 0.4288, 0.344, 0.784], ["O", 0.0673, 0.2697, 0.9547], ["O", 0.0511, 0.6816, 0.6844], ["O", 0.936, 0.1797, 0.6371], ["O", 0.9377, 0.1872, 0.7425], ["Er", 0.0076, 0.2276, 0.8904], ["Er", 0.4364, 0.073, 0.601], ["Ti", 0.8172, 0.0677, 0.7525], ["O", 0.0324, 0.0019, 0.4877], ["O", 0.5013, 0.0103, 0.7475], ["O", 0.5751, 0.3535, 0.8126], ["O", 0.8369, 0.7673, 0.6432], ["Er", 0.8109, 0.9823, 0.8684], ["Er", 0.9918, 0.3155, 0.6834], ["O", 0.892, 0.7509, 0.5402], ["Er", 0.751, 0.1246, 0.6145], ["Er", 0.7391, 0.7418, 0.9275], ["O", 0.1888, 0.4767, 0.5258], ["O", 0.5568, 0.2026, 0.568], ["O", 0.2175, 0.0489, 0.9394], ["O", 0.2728, 0.6421, 0.6516], ["O", 0.7902, 0.3059, 0.5767], ["Er", 0.0646, 0.6189, 0.5267], ["Er", 0.5806, 0.3774, 0.6041], ["Ti", 0.7202, 0.322, 0.8574], ["Ti", 0.7954, 0.4641, 0.9279], ["O", 0.2371, 0.9706, 0.727], ["N", 0.7184, 0.5423, 0.6039], ["Ti", 0.6256, 0.1335, 0.5196], ["O", 0.1273, 0.5206, 0.8664], ["Er", 0.2346, 0.9816, 0.5117], ["Er", 0.5239, 0.5522, 0.8369], ["Ti", 0.8889, 0.3196, 0.5217], ["Er", 0.2795, 0.802, 0.5911], ["O", 0.707, 0.7807, 0.4786], ["O", 0.2543, 0.1916, 0.495], ["O", 0.2152, 0.2552, 0.8862], ["O", 0.425, 0.7385, 0.8256], ["Er", 0.5581, 0.1109, 0.9131], ["O", 0.9615, 0.0554, 0.9021], ["N", 0.899, 0.3683, 0.462], ["Er", 0.4807, 0.5958, 0.6978], ["Er", 0.7763, 0.7531, 0.796], ["O", 0.6596, 0.2636, 0.651], ["O", 0.0733, 0.9203, 0.6562], ["O", 0.3972, 0.4147, 0.5661], ["Er", 0.5295, 0.8738, 0.5154], ["Ti", 0.343, 0.5209, 0.6097], ["O", 0.7335, 0.9479, 0.9364], ["O", 0.7387, 0.8, 0.8636], ["N", 0.3842, 0.9376, 0.5548], ["Er", 0.3646, 0.8907, 0.7758], ["O", 0.8516, 0.7061, 0.7312], ["N", 0.2278, 0.7197, 0.4967], ["O", 0.9673, 0.7941, 0.9528], ["O", 0.2939, 0.4591, 0.9639], ["N", 0.8683, 0.401, 0.9785], ["Er", 0.7303, 0.6192, 0.5167], ["Er", 0.4149, 0.824, 0.8896], ["O", 0.5892, 0.0253, 0.6433], ["O", 0.9548, 0.6855, 0.8068], ["O", 0.155, 0.2096, 0.7031], ["O", 0.6078, 0.7257, 0.5483], ["Er", 0.9831, 0.8181, 0.5996], ["O", 0.9796, 0.8817, 0.851], ["O", 0.1316, 0.6252, 0.9826], ["Er", 0.0787, 0.8977, 0.9098], ["N", 0.764, 0.2074, 0.4962], ["O", 0.655, 0.5323, 0.7086], ["N", 0.5378, 0.7194, 0.9343], ["O", 0.7855, 0.9967, 0.706], ["O", 0.6836, 0.5872, 0.8004], ["O", 0.875, 0.8899, 0.4448], ["N", 0.0549, 0.2274, 0.8155], ["Er", 0.6982, 0.4165, 0.7573], ["N", 0.6297, 0.1261, 0.9775], ["O", 0.9494, 0.4763, 0.6397], ["Ti", 0.9529, 0.3229, 0.7808], ["Er", 0.2195, 0.0596, 0.6663], ["Er", 0.5017, 0.4924, 0.9389], ["Er", 0.5022, 0.8935, 0.6872], ["Er", 0.2634, 0.2571, 0.9501], ["N", 0.3531, 0.4792, 0.8026], ["O", 0.6944, 0.1857, 0.7542], ["N", 0.9722, 0.9429, 0.7633], ["N", 0.6842, 0.5475, 0.9638], ["O", 0.5631, 0.5465, 0.4841], ["N", 0.3982, 0.7641, 0.7262], ["N", 0.4544, 0.0148, 0.8583], ["O", 0.3292, 0.2198, 0.8037], ["Er", 0.9394, 0.5317, 0.8478], ["Er", 0.2231, 0.7864, 0.6977], ["O", 0.7448, 0.982, 0.7981], ["N", 0.4647, 0.2759, 0.9441], ["N", 0.1, 0.6582, 0.5951], ["O", 0.8214, 0.368, 0.8104], ["O", 0.1878, 0.9668, 0.811], ["Ti", 0.0525, 0.8537, 0.8015], ["Er", 0.5833, 0.0939, 0.8056], ["O", 0.6369, 0.4443, 0.8888], ["N", 0.4456, 0.4633, 0.6469], ["N", 0.6707, 0.9979, 0.543], ["N", 0.6903, 0.1624, 0.8641], ["O", 0.0542, 0.4541, 0.7938], ["Er", 0.0377, 0.1026, 0.5871], ["Er", 0.1976, 0.3654, 0.8289], ["Er", 0.0218, 0.5819, 0.744], ["O", 0.388, 0.5596, 0.8889], ["O", 0.3403, 0.9085, 0.6472], ["Er", 0.2244, 0.3112, 0.5537], ["O", 0.5406, 0.0621, 0.4761], ["N", 0.3838, 0.3929, 0.4647], ["O", 0.1282, 0.9197, 0.566], ["N", 0.3761, 0.8955, 0.4609], ["Er", 0.2127, 0.5987, 0.9184], ["O", 0.8865, 0.9886, 0.5807], ["O", 0.3858, 0.171, 0.6638], ["Er", 0.9236, 0.8578, 0.6976], ["Er", 0.8104, 0.5844, 0.6787], ["Ti", 0.1122, 0.5711, 0.643], ["O", 0.1642, 0.7424, 0.7722], ["Er", 0.846, 0.9254, 0.5163], ["N", 0.8914, 0.4858, 0.5374], ["Er", 0.5557, 0.1812, 0.6983], ["Ti", 0.8495, 0.4539, 0.5921], ["N", 0.3945, 0.8967, 0.9617], ["N", 0.8916, 0.4288, 0.7308], ["Er", 0.2791, 0.0926, 0.8524], ["N", 0.4622, 0.3437, 0.7292], ["O", 0.2061, 0.4266, 0.6203], ["O", 0.0247, 0.2529, 0.5436], ["N", 0.8585, 0.3567, 0.8873]]}, "structure_after_r2scan": {"lattice_angstrom": [[11.361, 0.0, 0.0], [0.0, 11.361, 0.0], [0.0, 0.0, 32.479]], "sites_fractional": [["Ge", 0.9979, 0.9803, 0.4381], ["Ge", 0.2807, 0.2722, 0.4512], ["Ge", 0.9906, 0.4942, 0.4496], ["Ge", 0.2747, 0.7632, 0.4514], ["Ge", 0.4641, 0.9891, 0.4358], ["Ge", 0.7879, 0.262, 0.4451], ["Ge", 0.4971, 0.472, 0.443], ["Ge", 0.7625, 0.7812, 0.4306], ["Ge", 0.1266, 0.3804, 0.402], ["Ge", 0.3647, 0.1373, 0.3951], ["Ge", 0.1375, 0.8615, 0.3962], ["Ge", 0.3821, 0.6248, 0.3988], ["Ge", 0.6371, 0.3661, 0.3971], ["Ge", 0.8857, 0.1273, 0.3948], ["Ge", 0.6151, 0.8872, 0.391], ["Ge", 0.8781, 0.6166, 0.3963], ["Ge", 0.0096, 0.2566, 0.3526], ["Ge", 0.2478, 0.0005, 0.3517], ["Ge", 0.9997, 0.7475, 0.352], ["Ge", 0.2518, 0.5003, 0.3543], ["Ge", 0.5021, 0.2511, 0.352], ["Ge", 0.753, 0.0065, 0.3507], ["Ge", 0.4981, 0.748, 0.3508], ["Ge", 0.7488, 0.5008, 0.3513], ["Ge", 0.125, 0.125, 0.3061], ["Ge", 0.375, 0.375, 0.3061], ["Ge", 0.125, 0.625, 0.3061], ["Ge", 0.375, 0.875, 0.3061], ["Ge", 0.625, 0.125, 0.3061], ["Ge", 0.875, 0.375, 0.3061], ["Ge", 0.625, 0.625, 0.3061], ["Ge", 0.875, 0.875, 0.3061], ["Ge", 0.0, 0.0, 0.2623], ["Ge", 0.25, 0.25, 0.2623], ["Ge", 0.0, 0.5, 0.2623], ["Ge", 0.25, 0.75, 0.2623], ["Ge", 0.5, 0.0, 0.2623], ["Ge", 0.75, 0.25, 0.2623], ["Ge", 0.5, 0.5, 0.2623], ["Ge", 0.75, 0.75, 0.2623], ["Ge", 0.125, 0.375, 0.2186], ["Ge", 0.375, 0.125, 0.2186], ["Ge", 0.125, 0.875, 0.2186], ["Ge", 0.375, 0.625, 0.2186], ["Ge", 0.625, 0.375, 0.2186], ["Ge", 0.875, 0.125, 0.2186], ["Ge", 0.625, 0.875, 0.2186], ["Ge", 0.875, 0.625, 0.2186], ["Ge", 0.0, 0.25, 0.1749], ["Ge", 0.25, 0.0, 0.1749], ["Ge", 0.0, 0.75, 0.1749], ["Ge", 0.25, 0.5, 0.1749], ["Ge", 0.5, 0.25, 0.1749], ["Ge", 0.75, 0.0, 0.1749], ["Ge", 0.5, 0.75, 0.1749], ["Ge", 0.75, 0.5, 0.1749], ["Ge", 0.125, 0.125, 0.1312], ["Ge", 0.375, 0.375, 0.1312], ["Ge", 0.125, 0.625, 0.1312], ["Ge", 0.375, 0.875, 0.1312], ["Ge", 0.625, 0.125, 0.1312], ["Ge", 0.875, 0.375, 0.1312], ["Ge", 0.625, 0.625, 0.1312], ["Ge", 0.875, 0.875, 0.1312], ["Ge", 0.0024, 0.0012, 0.083], ["Ge", 0.2506, 0.2469, 0.0863], ["Ge", 0.9965, 0.5047, 0.0897], ["Ge", 0.254, 0.7519, 0.0858], ["Ge", 0.4999, 0.9976, 0.084], ["Ge", 0.7538, 0.2398, 0.0857], ["Ge", 0.4985, 0.5009, 0.0862], ["Ge", 0.747, 0.7544, 0.0861], ["Ge", 0.1138, 0.3736, 0.0475], ["Ge", 0.374, 0.1246, 0.0384], ["Ge", 0.1373, 0.879, 0.0387], ["Ge", 0.3883, 0.6391, 0.0397], ["Ge", 0.6192, 0.363, 0.0457], ["Ge", 0.8753, 0.1201, 0.0344], ["Ge", 0.6215, 0.8682, 0.0371], ["Ge", 0.8757, 0.6287, 0.0447], ["Ge", 0.9714, 0.2915, 0.9977], ["Ge", 0.2798, 0.9794, 0.9876], ["Ge", 0.0233, 0.7306, 0.0001], ["Ge", 0.2327, 0.5163, 0.0109], ["Ge", 0.5239, 0.2256, 0.9941], ["Ge", 0.7266, 0.0041, 0.989], ["Ge", 0.486, 0.7769, 0.9823], ["Ge", 0.756, 0.4848, 0.0089], ["Er", 0.6714, 0.7263, 0.6127], ["Er", 0.2468, 0.6467, 0.8261], ["O", 0.8553, 0.5896, 0.9056], ["O", 0.2193, 0.1389, 0.5975], ["Er", 0.1023, 0.0928, 0.7617], ["Er", 0.3509, 0.5446, 0.5175], ["O", 0.3692, 0.6395, 0.5753], ["O", 0.555, 0.7326, 0.6611], ["O", 0.1262, 0.448, 0.7012], ["Er", 0.2885, 0.3365, 0.6849], ["N", 0.2169, 0.7643, 0.8866], ["Ti", 0.4203, 0.3398, 0.7848], ["O", 0.0622, 0.265, 0.9538], ["O", 0.0487, 0.6739, 0.6882], ["O", 0.9255, 0.1775, 0.6381], ["O", 0.9287, 0.1815, 0.7431], ["Er", 0.0019, 0.2214, 0.8904], ["Er", 0.4279, 0.0714, 0.6045], ["Ti", 0.8127, 0.0563, 0.7526], ["O", 0.0303, 0.995, 0.4911], ["O", 0.4899, 0.9952, 0.7496], ["O", 0.5675, 0.3602, 0.8116], ["O", 0.8359, 0.7558, 0.6456], ["Er", 0.807, 0.9738, 0.8707], ["Er", 0.9846, 0.3098, 0.6856], ["O", 0.8869, 0.7452, 0.5437], ["Er", 0.7402, 0.1229, 0.6155], ["Er", 0.7304, 0.733, 0.9263], ["O", 0.1794, 0.4701, 0.5292], ["O", 0.5506, 0.194, 0.5721], ["O", 0.2123, 0.0476, 0.942], ["O", 0.2671, 0.6345, 0.6536], ["O", 0.7804, 0.2981, 0.5784], ["Er", 0.0575, 0.6111, 0.5306], ["Er", 0.571, 0.3704, 0.6059], ["Ti", 0.7114, 0.315, 0.8576], ["Ti", 0.7893, 0.4569, 0.9281], ["O", 0.2272, 0.9642, 0.7278], ["N", 0.7081, 0.5327, 0.6075], ["Ti", 0.6198, 0.1306, 0.522], ["O", 0.1223, 0.5143, 0.8678], ["Er", 0.2314, 0.9839, 0.5177], ["Er", 0.5116, 0.548, 0.8372], ["Ti", 0.8813, 0.3169, 0.5237], ["Er", 0.2752, 0.7967, 0.5934], ["O", 0.7059, 0.7736, 0.4817], ["O", 0.2489, 0.1897, 0.4982], ["O", 0.207, 0.2475, 0.8856], ["O", 0.4141, 0.7322, 0.8269], ["Er", 0.5449, 0.1122, 0.911], ["O", 0.9597, 0.0498, 0.901], ["N", 0.8977, 0.3659, 0.4644], ["Er", 0.4712, 0.5956, 0.6957], ["Er", 0.775, 0.7481, 0.7982], ["O", 0.6483, 0.2583, 0.6525], ["O", 0.0664, 0.91, 0.6583], ["O", 0.3874, 0.4053, 0.5674], ["Er", 0.5257, 0.8737, 0.5204], ["Ti", 0.3341, 0.5112, 0.6113], ["O", 0.7433, 0.9308, 0.9385], ["O", 0.7345, 0.7949, 0.8646], ["N", 0.3806, 0.9331, 0.5589], ["Er", 0.3519, 0.8797, 0.7754], ["O", 0.8486, 0.697, 0.7334], ["N", 0.2201, 0.7059, 0.4989], ["O", 0.9767, 0.7868, 0.9521], ["O", 0.2892, 0.4514, 0.9635], ["N", 0.8658, 0.3978, 0.9784], ["Er", 0.7206, 0.6175, 0.5206], ["Er", 0.4071, 0.8212, 0.8896], ["O", 0.5775, 0.0256, 0.6466], ["O", 0.9473, 0.6743, 0.8087], ["O", 0.1445, 0.2001, 0.7035], ["O", 0.6082, 0.7297, 0.5526], ["Er", 0.979, 0.8155, 0.6016], ["O", 0.9735, 0.8738, 0.8524], ["O", 0.1325, 0.619, 0.9826], ["Er", 0.0763, 0.8927, 0.9099], ["N", 0.7542, 0.2095, 0.4975], ["O", 0.6448, 0.5366, 0.7102], ["N", 0.5324, 0.7155, 0.9331], ["O", 0.7847, 0.983, 0.7065], ["O", 0.6753, 0.5874, 0.8021], ["O", 0.8698, 0.8889, 0.4481], ["N", 0.0449, 0.223, 0.816], ["Er", 0.69, 0.4297, 0.7609], ["N", 0.624, 0.1152, 0.9737], ["O", 0.9417, 0.4682, 0.6421], ["Ti", 0.9431, 0.3182, 0.7817], ["Er", 0.2098, 0.0509, 0.6679], ["Er", 0.4968, 0.4808, 0.9377], ["Er", 0.4904, 0.8894, 0.6882], ["Er", 0.2555, 0.2509, 0.9483], ["N", 0.3431, 0.4749, 0.8044], ["O", 0.681, 0.1641, 0.7551], ["N", 0.9668, 0.9375, 0.7644], ["N", 0.6753, 0.5375, 0.9634], ["O", 0.5543, 0.5453, 0.4882], ["N", 0.3892, 0.7572, 0.7265], ["N", 0.4444, 0.0092, 0.8594], ["O", 0.3166, 0.2181, 0.8044], ["Er", 0.9362, 0.5248, 0.8493], ["Er", 0.2167, 0.7808, 0.6976], ["O", 0.741, 0.9662, 0.7995], ["N", 0.4571, 0.2702, 0.9436], ["N", 0.0923, 0.653, 0.598], ["O", 0.8118, 0.3628, 0.8107], ["O", 0.1791, 0.9671, 0.8114], ["Ti", 0.0491, 0.8518, 0.8031], ["Er", 0.5821, 0.0704, 0.8048], ["O", 0.6266, 0.4355, 0.8888], ["N", 0.4374, 0.4536, 0.648], ["N", 0.6709, 0.9962, 0.5442], ["N", 0.6806, 0.1544, 0.8635], ["O", 0.0457, 0.4483, 0.7952], ["Er", 0.0272, 0.1007, 0.5892], ["Er", 0.1886, 0.3611, 0.8294], ["Er", 0.0146, 0.5761, 0.7464], ["O", 0.3824, 0.5515, 0.8899], ["O", 0.3295, 0.9012, 0.6495], ["Er", 0.2153, 0.3054, 0.5565], ["O", 0.5306, 0.0574, 0.4803], ["N", 0.3805, 0.3878, 0.4672], ["O", 0.1257, 0.9128, 0.569], ["N", 0.3691, 0.8907, 0.4661], ["Er", 0.2116, 0.5927, 0.9185], ["O", 0.8834, 0.9819, 0.5823], ["O", 0.3741, 0.1622, 0.6657], ["Er", 0.9195, 0.8458, 0.6991], ["Er", 0.8068, 0.574, 0.6824], ["Ti", 0.105, 0.5644, 0.6452], ["O", 0.1592, 0.7399, 0.7752], ["Er", 0.8418, 0.9157, 0.5194], ["N", 0.8811, 0.4818, 0.5406], ["Er", 0.5464, 0.1774, 0.6995], ["Ti", 0.8397, 0.4453, 0.5951], ["N", 0.3886, 0.8912, 0.9618], ["N", 0.8812, 0.4275, 0.7317], ["Er", 0.2728, 0.0906, 0.8506], ["N", 0.4478, 0.335, 0.7296], ["O", 0.1979, 0.4175, 0.6225], ["O", 0.016, 0.2496, 0.5471], ["N", 0.8508, 0.3487, 0.8874]]}, "definitions": "The barrier for holes is the channel's valence edge less the insulator's, and that for electrons is the insulator's conduction edge less the channel's. By our own rule, the glass's valence edge passes over one filled level for every 20 anions, which in oxides usually puts it 0.2 to 0.7 eV under the highest, and with nitrogen can put it further. Its conduction edge passes over up to as many empty levels that are spread over fewer than ten atoms.", "notes_on_the_results": {"why_null": "Most of this design's stacks have no gap, so charge can cross their interfaces and pin the line-up. The mean barriers are left null, as are those of each stack with no gap."}, "run_times": ["r²SCAN and HSE06 on the channel's crystal in our DFT code (8 atoms): 44 s on 16 vCPUs (Intel Xeon).", "melt, quench and vibrations of the glass with PET-MAD, 6 runs (103 atoms): 1,986 to 2,089 s each on 4 vCPUs (AMD EPYC).", "r²SCAN relaxation of the glass in our DFT code, 6 runs (103 atoms): 227 to 1,022 s each on 16 vCPUs (AMD EPYC, Intel Xeon).", "levels of the glass in our DFT code, once with HSE06 and twice with dielectric-dependent PBE0, 6 runs (103 atoms): 323 to 1,323 s each on 16 vCPUs (AMD EPYC, Intel Xeon).", "melt and quench of the insulator on the channel with PET-MAD, 10 runs (231 atoms): 591 to 1,296 s each on 16 vCPUs (AMD EPYC, Intel Xeon).", "r²SCAN relaxation of the stack in our DFT code, 10 runs (231 atoms): 467 to 836 s each on 16 vCPUs (AMD EPYC, Intel Xeon)."]}